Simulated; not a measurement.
{"formula": "Gd7RuI12", "space_group": "R-3", "property": "Mössbauer parameters", "of": {"nucleus": "155Gd"}, "method": {"name": "r²SCAN+rVV10", "program": "dft", "known_error": "In our tests its isomer shifts missed 17 measured ones by 0.02 mm/s on average, of a range of 0.7."}, "notes": ["The parameters are for atoms at rest. Velocities are for the γ ray of 86.5 keV. The coupling is eQVzz, for the ground level's tabulated quadrupole moment Q of +1270 mb (Stone, IAEA, INDC(NDS)-0833, 2021). A site's number counts its element's sites in the structure's order.", "The isomer shift is against a source in SmPd₃, from the density at the nucleus by a straight line that is fitted to the measured shifts of 17 sites. Thirteen of those sites are in closely related silicides, and none is in an oxide. In our tests on three metals, Vzz was 0.4 to 1.6 times the measured one.", "Spin–orbit coupling is left out, which can move the gradients at and beside Gd and I. In our tests it moved some heavy elements' by next to nothing, and Bi's in Bi₂Se₃ by over half.", "The gradients are those of the magnetic state, whose order, uneven filling of the orbitals or slight distortion can give a site a gradient or an asymmetry that the structure's symmetry forbids.", "A range runs over a site's atoms, which the magnetic state makes differ.", "The remaining notes are on the crystal's structure and ground state.", "The ground state's band edges weren't searched for again with spin–orbit coupling, so its gap with that may be too wide. The ground state's two gaps alone don't show whether spin–orbit coupling has inverted the bands.", "Without a U, the gap in r²SCAN+rVV10 of a compound with moments on an open d shell can be several times too narrow.", "With spin–orbit coupling a gap in r²SCAN+rVV10 is usually too narrow, unless the bands are inverted, so it needn't be nearer the real one than the gap without.", "The magnetic orders were compared without spin–orbit coupling, which is strong on Ru, and can change which is lowest.", "r²SCAN+rVV10 can choose the wrong magnetic order, or give one to a crystal that really has none."], "structure": {"cell": {"a": 15.578, "c": 10.533}, "sites": [["Gd", "3a", 0, 0, 0], ["Gd", "18f", 0.0441, 0.1574, 0.3491], ["Ru", "3b", 0, 0, 0.5], ["I", "18f", 0.0208, 0.5876, 0.1628], ["I", "18f", 0.0532, 0.1888, 0.8426]], "relaxed_in": "r²SCAN+rVV10", "starting_structure": "a calculated one from the Open Quantum Materials Database"}, "values": {"sites": {"Gd1": {"isomer_shift_mm_per_s": 0.7, "quadrupole_coupling_mm_per_s": -2.81, "Vzz_1e21_V_per_m2": -6.39, "asymmetry": 0.01, "Vzz_axis": "along c"}, "Gd2": {"isomer_shift_mm_per_s": 0.49, "quadrupole_coupling_mm_per_s": {"from": -3.29, "to": -3.19}, "Vzz_1e21_V_per_m2": {"from": -7.48, "to": -7.25}, "asymmetry": {"from": 0.49, "to": 0.53}, "Vzz_axis": "at 17° to its shortest bond (to Ru)"}}, "mean_isomer_shift_mm_per_s": 0.52}, "ground_state": {"method": "r²SCAN+rVV10", "program": "dft", "energy_above_hull_meV_per_atom": 0, "magnetic_order": "antiferromagnetic"}, "notes_on_the_results": {"notes": ["No hyperfine field is given, since in our tests at Eu and Gd its contact part was 3 to 8 times the whole measured field."]}, "run_times": {"this_property": ["r²SCAN+rVV10 single point with electric field gradients (40 atoms, 32 k-points, spin-polarised): 60 min on 16 vCPUs (AMD EPYC)."]}}